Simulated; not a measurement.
{"formula": "Sc4AuC2Sb", "space_group": "P-6m2", "property": "magnetic moments under pressure", "method": {"name": "r²SCAN, from cells of slightly less and more volume with the shape and atoms relaxed, at 0 K", "program": "dft", "known_error": "In our tests of r²SCAN on three strongly magnetic metals, the net moment's fall with pressure was within 12% of the measured one in two of them, but three times too small in YFe₂, and in 29 crystals whose d ln m/d ln V was 1 or more, another meta-GGA found no magnetic order in half, and typically differed by a factor of two in the rest."}, "notes": ["The values leave out spin–orbit coupling.", "The remaining notes are on the crystal's structure and ground state.", "r²SCAN can give a metal moments that are too large, or that the real one lacks, and can choose the wrong order."], "caution": "The crystal's structure or ground state is in some doubt; see the notes after the results.", "values": {"log_moment_slope_with_log_volume": 0.78, "hydrostatic_bulk_modulus_GPa": 108}, "structure": {"cell": {"a": 3.409, "c": 13.816}, "sites": [["Sc", "2g", 0, 0, 0.3276], ["Sc", "2h", "1/3", "2/3", 0.1537], ["Au", "1a", 0, 0, 0], ["C", "2i", "2/3", "1/3", 0.2428], ["Sb", "1d", "1/3", "2/3", 0.5]], "relaxed_in": "r²SCAN", "starting_structure": "a calculated one from the Open Quantum Materials Database"}, "ground_state": {"method": "r²SCAN", "program": "dft", "energy_above_hull_meV_per_atom": 34, "magnetic_order": "ferromagnetic", "kind_of_order_is_decided_in_this_method": false}, "notes_on_the_results": {"notes": ["With 2% less and more volume (steps of 0.02 in ln V), and the shape and atoms relaxed, in the same magnetic order, the pressure changes by +2.26 and −2.07 GPa, which is a bulk modulus of 108 GPa. Each 1% of volume changes a by 0.32% and c by 0.36%.", "The integral of the spin density's size, which is 0.10 μB per atom, changes by −1.56% when squeezed and by +1.55% when stretched, so d ln m/d ln V is 0.78. The net moment changes by −0.013 and +0.015 μB per formula unit.", "The remaining notes are on the crystal's structure and ground state.", "The magnetic order is undecided, since a rougher run with opposed spins, which are slight within the atomic spheres, ended near or below parallel spins and wasn't followed up."]}, "run_times": {"this_property": ["r²SCAN relaxation in a fixed cell, 7 runs (8 atoms, 900 k-points, spin-polarised): from 17 s (1 step) to 31 s (4 steps) on 16 vCPUs (AMD EPYC), summing to 2.6 min."]}}